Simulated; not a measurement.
{"formula": "Ta2TeSe3", "space_group": "P-6m2", "property": "orbital make-up of the electronic states", "method": {"name": "r²SCAN+rVV10, with Löwdin's projections of the states", "program": "our DFT code", "known_error": "In our tests on 61 crystals, our DFT code and VASP agreed within 0.05 eV on a centre and 1 point on a share nine times in ten, but another choice of orbitals often changes a share by 10 to 60% of itself, and typically moves a centre by 0.1 eV, or by 0.3 for an early metal's d and 0.7 for a metal's p."}, "notes": ["Our DFT code projects the states on free atoms' orbitals, made orthogonal by Löwdin's method, and our own script averages over energy, so counts and shares are approximate.", "A shell's centre is the mean energy of the middle 80% of its filled states, over all its element's atoms, and its marks are the means around their 10% and 90% points. Its count includes its share of the bonds, so a formally empty shell has one too.", "Energies are from the Fermi level, and states are counted down to −17 eV. A shell may have gaps between its marks, so its centre is a mean and needn't be a level. Weight in a distant band can pull a mark far out, and the centre too.", "Densities of states are of both spins, and are converged to about 5%, except beside narrow peaks and in dips. Those at the Fermi level are averaged over about 0.1 eV, so beside a steep edge they take in its tail.", "The rest of the states lies in shells that aren't named, such as most elements' outer s, or in no orbital, as between the atoms. Most metals' empty p shells aren't projected on, so their neighbours' counts and shares take in part of that weight.", "These states are calculated without spin–orbit coupling, which would split Se 4p, Ta 5d and Te 5p.", "The remaining notes are on the crystal's structure and ground state.", "The magnetic orders were compared without spin–orbit coupling, which is strong on Ta, and can change which is lowest.", "r²SCAN+rVV10 can give a metal moments that are too large, or that the real one lacks, and can choose the wrong order."], "caution": "The crystal's structure or ground state is in some doubt; see the notes after the results.", "structure": {"cell": {"a": 3.504, "c": 26.633}, "sites": [["Ta", "1a", 0, 0, 0], ["Ta", "1b", 0, 0, 0.5], ["Ta", "2h", "1/3", "2/3", 0.2429], ["Te", "2h", "1/3", "2/3", 0.4291], ["Se", "2g", 0, 0, 0.181], ["Se", "2g", 0, 0, 0.3049], ["Se", "2h", "1/3", "2/3", 0.062]], "relaxed_in": "r²SCAN+rVV10", "starting_structure": "a calculated one from the Alexandria database"}, "values": {"filled_shells": {"Ta 5d": {"electrons_per_atom": 3.9, "centre_eV": -2.84, "lower_mark_eV": null, "upper_mark_eV": -0.5}, "Te 5s": {"electrons_per_atom": 1.8, "centre_eV": -11.05, "lower_mark_eV": -12.4, "upper_mark_eV": -6.2}, "Te 5p": {"electrons_per_atom": 4.1, "centre_eV": -2.84, "lower_mark_eV": -5.2, "upper_mark_eV": -0.6}, "Se 4p": {"electrons_per_atom": 4.4, "centre_eV": -3.2, "lower_mark_eV": -5.3, "upper_mark_eV": -1.4}}, "states_at_the_fermi_level_per_eV_per_atom": 0.46, "mean_states_per_eV_per_atom_in_ranges_from_the_fermi_level": {"−1.5 to 0 eV": 0.52, "−0.3 to 0 eV": 0.5, "0 to 0.3 eV": 0.5, "0 to 1.5 eV": 0.22}, "shares_at_the_fermi_level_percent": {"Ta 5d": 68, "Te 5p": 13, "Se 4p": 12, "the rest": 6}, "states_at_the_fermi_level_per_eV_per_atom_of_its_element": {"Ta 5d": 0.94, "Te 5s": 0.007, "Te 5p": 0.37, "Se 4p": 0.12}}, "ground_state": {"method": "r²SCAN+rVV10", "program": "our DFT code", "energy_above_hull_meV_per_atom": 25, "magnetic_order": "ferromagnetic", "kind_of_order_is_decided_in_this_method": false}, "notes_on_the_results": {"notes": ["Part of Ta 5d lies far down, among the s bands, which pull its lower mark down to −8.2 eV, so that isn't given as a value.", "Within 1.5 eV of the Fermi level the density of states, per eV and atom and averaged over about 0.1 eV, is highest (0.96) at the lower end of that range. Within 1.5 eV of the Fermi level it is lowest (0.014) at +1.45 eV.", "The remaining notes are on the crystal's structure and ground state.", "The magnetic order is undecided, since the lowest states are too close to rank with confidence.", "Spin–orbit coupling takes the ground state's density of states at the Fermi level from 0.46 to 0.60 per eV per atom."]}, "run_times": {"this_property": ["Our DFT code, r²SCAN+rVV10 single point with density of states (12 atoms, 432 k-points, 1,452-point k-mesh for the density of states, spin-polarised): 2.5 min on 16 vCPUs (AMD EPYC)."]}}